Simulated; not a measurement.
{"formula": "SrLaBi2S6", "space_group": "P2_1/c", "property": "spin–orbit splittings at the band edges", "method": {"name": "r²SCAN with spin–orbit coupling", "program": "dft", "known_error": "In our tests on 11 semiconductors with no atom heavier than tellurium, r²SCAN's split-off energies were typically 5% under the measured ones (in Carrier and Wei, arXiv:cond-mat/0403409), while its gaps are usually too narrow, and its spin splittings have had only one test against measurement (Sakano et al., arXiv:1205.3005)."}, "notes": ["The bands, and so the gap, were made self-consistent with spin–orbit coupling, with no atom moved.", "The crystal has an inversion, which with time reversal keeps every level twofold, so no band's spins are split.", "Coordinates of k are in the reciprocal axes of the conventional cell.", "The remaining notes are on the crystal's structure and ground state.", "Without spin–orbit coupling, the gap in r²SCAN+rVV10 of a compound of Pb, Bi or Po can be far wider than the real one, as it is in PbTe and Bi₂Te₃.", "With spin–orbit coupling a gap in r²SCAN+rVV10 is usually too narrow, so it needn't be nearer the real one than the gap without."], "caution": "The crystal's structure or ground state is in some doubt; see the notes after the results.", "structure": {"cell": {"a": 4.177, "b": 14.772, "c": 16.105, "beta": 92.93}, "sites": [["Sr", "4e", 0.2079, 0.2216, 0.328], ["La", "4e", 0.1857, 0.1254, 0.5914], ["Bi", "4e", 0.2531, 0.6284, 0.4704], ["Bi", "4e", 0.2805, 0.5158, 0.7009], ["S", "4e", 0.1561, 0.5428, 0.2008], ["S", "4e", 0.1864, 0.085, 0.9102], ["S", "4e", 0.2342, 0.1749, 0.1331], ["S", "4e", 0.2866, 0.7093, 0.0288], ["S", "4e", 0.2997, 0.6717, 0.7779], ["S", "4e", 0.3431, 0.0118, 0.4473]], "relaxed_in": "r²SCAN+rVV10", "starting_structure": "a guess, made by putting other elements into another crystal's structure, and relaxing or resizing it with learned potentials"}, "values": {"r²SCAN_gap_without_the_coupling_eV": 0.96, "r²SCAN_gap_with_the_coupling_eV": 0.65, "valence_top_at": "near k = (0.5, 0.33, 0)", "conduction_bottom_at": "near k = (0.01, 0.01, 0.29)", "valence_spin_splitting_meV": 0, "valence_spin_splitting_coefficient_α_eV_Å": 0, "conduction_spin_splitting_meV": 0, "conduction_spin_splitting_coefficient_α_eV_Å": 0}, "ground_state": {"method": "r²SCAN+rVV10", "program": "dft", "energy_above_hull_meV_per_atom": 0, "magnetic_order": "none"}, "notes_on_the_results": {"notes": ["Without the coupling, neither edge is a threefold level that lies clear of the other bands, so no split-off energy is given.", "The remaining notes are on the crystal's structure and ground state.", "The ground state's band edges weren't searched for again with spin–orbit coupling, so its gap with that may be too wide."]}, "run_times": {"this_property": ["r²SCAN single point (40 atoms, 10 k-points): 27 s on 4 vCPUs (AMD EPYC).", "r²SCAN single point (40 atoms, 40 k-points): 23 s on 16 vCPUs (AMD EPYC).", "r²SCAN single point with band energies, 3 runs (40 atoms, 10 k-points): from 26 s (bands at 25 k-points) to 34 s (bands at 24 k-points) on 16 vCPUs (AMD EPYC), summing to 88 s.", "r²SCAN+SOC single point with band energies (40 atoms, 10 k-points, with a search for the band edges over many further k-points): 80 s on 16 vCPUs (AMD EPYC).", "Together these used 53 vCPU-minutes."]}}